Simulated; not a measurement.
{"formula": "AgAlSiSe4", "space_group": "I-4", "property": "point defect", "of": {"defect": "interstitial H"}, "method": {"name": "HSE06 supercell at one k-point, with the atoms held where r²SCAN+rVV10 left them after a search in PBEsol, and corrected for its size", "program": "VASP 6.6.1, with our DFT code for the band gap and the permittivities, and pydefect 0.10.1 for the correction", "known_error": "Hydrogen's levels were 0.09 eV from measured ones on average in eight semiconductors."}, "notes": ["Charges from +1 to −3 were calculated, in a supercell of 56 atoms whose images lie 11.5 Å apart. There, at one mean-value k-point, away from Γ, VASP relaxed 17 defect structures with PBEsol, and then, with r²SCAN+rVV10, the best at each charge that the defect held. A relaxation stops, often at its first step in the second functional, once it is predicted to gain under 4 meV more in the first or 8 meV in the second, and that gain is counted. One that runs out of steps may have up to 50 meV left. The size correction (after Kumagai and Oba) uses a static permittivity of 8.5 to 8.7 by axis.", "Only its likeliest places were calculated, so a lower one may have been missed. Only the nearest neighbours are listed, so longer bonds may be left out.", "The remaining notes are on the crystal's structure and ground state.", "r²SCAN+rVV10 puts Cu's and Ag's filled d levels too high, so such a compound's gap is typically 0.6 to 1.1 eV too narrow, and can close."], "caution": "Some of these results are doubtful; see the notes after them.", "values": {"host_band_gap_eV": 2.94, "stable_charges": [1, -1], "transition_levels": [{"charges": "+1/-1", "above_valence_band_eV": 1.56, "below_conduction_band_eV": 1.38}]}, "structure": {"cell": {"a": 5.766, "c": 10.184}, "sites": [["Ag", "2a", 0, 0, 0], ["Al", "2c", 0, 0.5, 0.25], ["Si", "2b", 0, 0, 0.5], ["Se", "8g", 0.2166, 0.2304, 0.6354]], "relaxed_in": "r²SCAN+rVV10", "starting_structure": "a guess, made by putting other elements into a structure that a learned potential had relaxed, and scaling its cell"}, "ground_state": {"method": "r²SCAN+rVV10", "program": "our DFT code", "energy_above_hull_meV_per_atom": 0, "magnetic_order": "none"}, "notes_on_the_results": {"notes": ["VASP then ran HSE06 on four of the defect's structures and on the perfect cell, with the atoms held. Those are the states that were stable in r²SCAN or might become so, and the hybrid hasn't tested any other charge. The valence-band top is the perfect cell's highest level, moved by r²SCAN's step from its k-point to the true top, and the gap of 2.9 eV is HSE06's by our DFT code.", "As the Fermi level rises through the gap, the defect's charge goes from +1 to −1. (+1/−1) lies 1.56 eV above the valence-band top and 1.38 eV below the conduction-band bottom. It takes more than one electron at once (negative U), and there the charge 0 lies 0.85 eV higher.", "Counting from the valence-band top, the study from r²SCAN+rVV10's energies, in the same gap, has (+1/−1) at 1.47 eV.", "At a charge of +1, it has 1 Se at 1.49 Å. At a charge of −1, it has 1 Si at 1.58 Å and 1 Al at 1.99 Å.", "HSE06 often makes so wide a gap too narrow, by a few tenths of an eV or, in the widest, by over 2 eV, so levels may lie further from one edge or both than is given, and one just inside the true gap may be missed."]}, "run_times": {"this_property": ["Our DFT code, r²SCAN single point, 2 runs (7 atoms): 13 s (245 k-points) and 14 s (4×4×4 k-mesh) on 4 vCPUs (AMD EPYC).", "Our DFT code, r²SCAN single point with band energies, 2 runs (7 atoms, 4×4×4 k-mesh): 12 s (bands at 19 k-points) and 20 s (bands at 63 k-points) on 4 vCPUs (AMD EPYC).", "Our DFT code, HSE06 single point with band energies (7 atoms, 4×4×4 k-mesh, bands at 4 k-points): 25 s on 16 vCPUs (AMD EPYC).", "Our DFT code, r²SCAN single point with band energies (7 atoms, 5×5×5 k-mesh, bands at 4 k-points): 6 s on 4 vCPUs (AMD EPYC).", "Our DFT code, r²SCAN DFPT Γ-point phonons, permittivity and Born charges with their ground state (7 atoms, 5×5×5 k-mesh, further k-points of its own for the field's response): 29 s on 16 vCPUs (Intel Xeon).", "pydefect, finite-size charge corrections, 29 runs: 2 to 3 s each on 4 vCPUs, summing to 63 s.", "Its runs, timed or not, include those on the perfect crystal, and the semilocal search for the defect's structures."]}}